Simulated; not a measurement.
{"formula": "C24H28O11S2", "space_group": "C2", "property": "spin–orbit splittings at the band edges", "method": {"name": "r²SCAN with spin–orbit coupling", "program": "dft", "known_error": "In our tests on 11 semiconductors with no atom heavier than tellurium, r²SCAN's split-off energies were typically 5% under the measured ones (in Carrier and Wei, arXiv:cond-mat/0403409), while its gaps are usually too narrow, and its spin splittings have had only one test against measurement (Sakano et al., arXiv:1205.3005)."}, "notes": ["The bands, and so the gap, were made self-consistent with spin–orbit coupling, with no atom moved.", "Coordinates of k are in the reciprocal axes of the conventional cell.", "The remaining notes are on the crystal's structure and ground state.", "In a crystal of molecules, the gap in r²SCAN+rVV10 was typically 35 to 45% narrower than by G₀W₀ in our tests."], "values": {"r²SCAN_gap_without_the_coupling_eV": 4.29, "r²SCAN_gap_with_the_coupling_eV": 4.28, "valence_top_at": "Γ", "conduction_bottom_at": "near k = (0.06, 0.44, 0.44)", "valence_spin_splitting_meV": 0, "valence_spin_splitting_coefficient_α_eV_Å": "under 0.05", "conduction_spin_splitting_meV": 0}, "structure": {"cell": {"a": 15.325, "b": 5.551, "c": 14.696, "beta": 91.5}, "sites": [["C", "4c", 0.0477, 0, 0.0163], ["C", "4c", 0.0496, 0.7215, 0.1492], ["C", "4c", 0.0629, 0.7409, 0.048], ["C", "4c", 0.1005, 0.1275, 0.5506], ["C", "4c", 0.1512, 0.4748, 0.3232], ["C", "4c", 0.1711, 0.1879, 0.9528], ["C", "4c", 0.1634, 0.6907, 0.3701], ["C", "4c", 0.1858, 0.0783, 0.5987], ["C", "4c", 0.2129, 0.2484, 0.8649], ["C", "4c", 0.1992, 0.866, 0.6484], ["C", "4c", 0.2197, 0.3133, 0.3126], ["C", "4c", 0.245, 0.7408, 0.4084], ["H", "4c", -0.0139, 0.7899, 0.1684], ["H", "4c", 0.0516, -0.0053, 0.5685], ["H", "4c", 0.0601, 0.1343, 0.0691], ["H", "4c", 0.1087, 0.1235, 0.4768], ["H", "4c", 0.0761, 0.3064, 0.5672], ["H", "4c", 0.1005, 0.8199, 0.1869], ["H", "4c", 0.1281, 0.6779, 0.0309], ["H", "4c", 0.1092, 0.8145, 0.3763], ["H", "4c", 0.1456, 0.7407, 0.6557], ["H", "4c", 0.1644, 0.2656, 0.8096], ["H", "4c", 0.2505, 0.4135, 0.8739], ["H", "4c", 0.2091, 0.1471, 0.2752], ["H", "4c", 0.2448, 0.4069, 0.554], ["H", "4c", 0.2434, 0.6, 0.1518], ["O", "2a", 0, 0.5943, 0], ["O", "4c", 0.0159, 0.5572, 0.683], ["O", "4c", 0.0367, 0.1469, 0.2782], ["O", "4c", 0.0547, 0.4671, 0.1723], ["O", "4c", 0.0984, 0.0545, 0.9382], ["O", "4c", 0.1978, 0.2472, 0.0277], ["S", "4c", 0.0479, 0.403, 0.2771]], "relaxed_in": "r²SCAN+rVV10", "starting_structure": "a measured one from the Crystallography Open Database"}, "ground_state": {"method": "r²SCAN+rVV10", "program": "dft", "energy_above_hull_meV_per_atom": 218, "magnetic_order": "none"}, "notes_on_the_results": {"notes": ["Without the coupling, neither edge is a threefold level that lies clear of the other bands, so no split-off energy is given.", "Spins at the valence edge: the band's two branches lie within 1 meV of each other. Near Γ they have no splitting that is linear in k, or one with a coefficient under 0.05 eV Å.", "Spins at the conduction edge: the band's two branches lie within 1 meV of each other. The edge lies 0.195 Å⁻¹ from the zone-boundary point k = (0.5, 0.5, −0.5), where time reversal makes them meet, and 13 meV lower than the band there. That is more than the splitting, so the edge has been moved by something else, and no linear coefficient describes it.", "The remaining notes are on the crystal's structure and ground state.", "Its volume ends 7% smaller than in the measured structure from which it began. The calculation leaves out thermal and zero-point expansion."]}, "run_times": {"this_property": ["r²SCAN single point, 2 runs (65 atoms): 15 s (16 k-points) and 35 s (80 k-points) on 16 vCPUs (Intel Xeon).", "r²SCAN single point with band energies, 2 runs (65 atoms, 16 k-points): 20 s (bands at 23 k-points) and 32 s (bands at 38 k-points) on 16 vCPUs (AMD EPYC).", "r²SCAN+SOC single point with band energies (65 atoms, 16 k-points, with a search for the band edges over many further k-points): 3.0 min on 16 vCPUs (Intel Xeon).", "Together these used 74 vCPU-minutes."]}}